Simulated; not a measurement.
{"formula": "Nb4OTe9I4", "space_group": "C2/c", "property": "Bader charges", "method": {"name": "r²SCAN+rVV10, with Bader's analysis of the density", "program": "our DFT code", "known_error": "In our tests on over 100 crystals, our DFT code's and VASP's mean charges of an element differed by 0.01 e in the median, and by about 0.3 e at most, in perchlorates, where our DFT code's match a calculation with all the electrons."}, "notes": ["Sites are numbered by element in the order of the structure's list, and are given only where an element's atoms differ by 0.05 e or more.", "A Bader charge is not an oxidation state: in a salt it's usually smaller, and in an alloy it also counts how the atoms share the space.", "Our own script averages the atoms' charges, and gives any maximum of the density on a bond between two like atoms of a non-metal or metalloid to those atoms.", "The values leave out spin–orbit coupling."], "caution": "The crystal's structure or ground state is in some doubt; see the notes after the results.", "structure": {"cell": {"a": 22.28, "b": 6.233, "c": 20.093, "beta": 122.67}, "sites": [["Nb", "8f", 0.0631, 0.0646, 0.3571], ["Nb", "8f", 0.0797, 0.3052, 0.236], ["O", "4e", 0, 0.2468, 0.25], ["Te", "4e", 0, 0.7034, 0.25], ["Te", "8f", 0.0253, 0.363, 0.4329], ["Te", "8f", 0.0558, -0.0021, 0.6231], ["Te", "8f", 0.1726, 0.3679, 0.4054], ["Te", "8f", 0.181, -0.0042, 0.8365], ["I", "8f", 0.1428, 0.1863, 0.9964], ["I", "8f", 0.1743, 0.4357, 0.7189]], "relaxed_in": "r²SCAN+rVV10", "starting_structure": "a calculated one from the Materials Project"}, "values": {"mean_charges_e": {"Nb": 1.43, "O": -1.31, "Te": -0.27, "I": -0.5}, "charges_of_unlike_sites_e": {"Nb1": 1.38, "Nb2": 1.48, "Te1": -0.72, "Te2": -0.24, "Te3": -0.19, "Te4": -0.22, "Te5": -0.19}, "mean_basin_volumes_Å3": {"Nb": 14.6, "O": 9.7, "Te": 36.2, "I": 47.1}}, "ground_state": {"method": "r²SCAN+rVV10", "program": "our DFT code", "energy_above_hull_meV_per_atom": 11, "magnetic_order": "none"}, "notes_on_the_results": {"notes": ["The remaining notes are on the crystal's structure and ground state.", "The ground state's band edges weren't searched for again with spin–orbit coupling, so its gap with that may be too wide.", "In r²SCAN+rVV10, a gap as narrow as this crystal's is often half the real one, or less."]}, "run_times": {"this_property": ["Our DFT code, r²SCAN+rVV10 single point with Bader charges (36 atoms, 36 k-points): 70 s on 16 vCPUs (AMD EPYC)."]}}